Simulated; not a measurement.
{"series": "A free film of polar orthorhombic (Pca2₁) ZrO2 with (011) faces, 8 layers of cations thick, at its crystal's own lattice, with n × (HF taken up) on each face of the cell", "what_changes": "the number n", "about": "These values are gathered from the members' own records, and the series may have further members that aren't given here. A pair of members is compared in the methods that have both. The methods disagree on it if two put it in opposite orders, each by more than any stated margin, and it's otherwise too close to tell if one is within that margin. Signs are counted likewise. A percentage is null where the mean size is within the margin. Agreement between methods doesn't show that they're right.", "quantities": [{"quantity": "the film's energy over the compound's usual crystal, against free HF at 0 K, in meV per cation", "methods_and_checks": ["Single points, in VASP unless another code is named, on r²SCAN+rVV10 structures that the learned potential PET-MAD searched, at 0 K with static nuclei. One-shot HSE06 is HSE06's energy and levels on r²SCAN+rVV10's orbitals, without self-consistency. It hasn't been checked against measurements. A search with twice the effort, from another seed, found a lower form, by over 0.02 J/m², in 3 of 34 films with an ending or moved ions that keep their phase. The largest gain was 0.09 J/m², or 8% of their mean surface energy. The records give the forms so found, but a film with no such start may have missed as much."], "members": [{"member": "n = 1", "note": "A film that we count as having left this phase is 0.13 J/m² lower in r²SCAN+rVV10. Its faces have over 11 μC/cm² of uncancelled charge. Any faces with which it leaves its phase are passed over, so its faces needn't be those that it has at other thicknesses. The bare film that its change counts from is only metastable, 0.37 J/m² over one that has left the phase, in r²SCAN+rVV10.", "r²SCAN+rVV10": 286.4, "r²SCAN": 240.3, "PBEsol": 227.9, "LDA": 248.1, "one-shot HSE06": 229.5}, {"member": "n = 3", "note": "Its faces have over 11 μC/cm² of uncancelled charge. The bare film that its change counts from is only metastable, 0.37 J/m² over one that has left the phase, in r²SCAN+rVV10.", "r²SCAN+rVV10": -169.3, "r²SCAN": -186.5, "PBEsol": -164.6, "LDA": -235.8, "one-shot HSE06": -152.0}], "agreement": {"margin": 3.0, "all methods": {"on_each_member's_sign": {"agree": 2, "disagree": 0}, "on_each_pair's_order": {"agree": 1, "disagree": 0}}, "r²SCAN against r²SCAN+rVV10": {"on_each_member's_sign": {"agree": 2, "disagree": 0}, "on_each_pair's_order": {"agree": 1, "disagree": 0}, "mean_difference": -31.6, "mean_absolute_difference_as_percent_of_the_mean_size": 13.9, "mean_absolute_difference_in_changes_between_members_as_percent_of_their_mean_size": 6.3}, "PBEsol against r²SCAN+rVV10": {"on_each_member's_sign": {"agree": 2, "disagree": 0}, "on_each_pair's_order": {"agree": 1, "disagree": 0}, "mean_difference": -26.9, "mean_absolute_difference_as_percent_of_the_mean_size": 13.9, "mean_absolute_difference_in_changes_between_members_as_percent_of_their_mean_size": 13.9}, "LDA against r²SCAN+rVV10": {"on_each_member's_sign": {"agree": 2, "disagree": 0}, "on_each_pair's_order": {"agree": 1, "disagree": 0}, "mean_difference": -52.4, "mean_absolute_difference_as_percent_of_the_mean_size": 23.0, "mean_absolute_difference_in_changes_between_members_as_percent_of_their_mean_size": 6.2}, "one-shot HSE06 against r²SCAN+rVV10": {"on_each_member's_sign": {"agree": 2, "disagree": 0}, "on_each_pair's_order": {"agree": 1, "disagree": 0}, "mean_difference": -19.8, "mean_absolute_difference_as_percent_of_the_mean_size": 16.3, "mean_absolute_difference_in_changes_between_members_as_percent_of_their_mean_size": 16.3}}}, {"quantity": "the film's gap, in eV", "methods_and_checks": ["Single points, in VASP unless another code is named, on r²SCAN+rVV10 structures that the learned potential PET-MAD searched, at 0 K with static nuclei. One-shot HSE06 is HSE06's energy and levels on r²SCAN+rVV10's orbitals, without self-consistency. The crystals' ionisation energies in HSE06, one-shot or self-consistent, against 9 from photoemission on oxides and GaN: 7% off on average (our mark is 10%), and 3 are too large in size; the changes between them are 71% off (mark 50%), and 24 of 27 go the right way. This missed our marks. A search with twice the effort, from another seed, found a lower form, by over 0.02 J/m², in 3 of 34 films with an ending or moved ions that keep their phase. The largest gain was 0.09 J/m², or 8% of their mean surface energy. The records give the forms so found, but a film with no such start may have missed as much. With hydrogen on the faces, the levels depend on which of several nearly tied arrangements is lowest. In 33 of our first 94 watered films with several forms, those within 0.1 eV of each other differed by over 0.5 eV in the vacuum's step, and by up to 1.9 eV, or 30% of an ionisation energy. One-shot gaps are wider than self-consistent ones by 10% in TiO2, 32% in CeO2, and within 5% of them in our other compounds that had both."], "members": [{"member": "n = 1", "note": "A film that we count as having left this phase is 0.13 J/m² lower in r²SCAN+rVV10. Its faces have over 11 μC/cm² of uncancelled charge. Any faces with which it leaves its phase are passed over, so its faces needn't be those that it has at other thicknesses. The bare film that its change counts from is only metastable, 0.37 J/m² over one that has left the phase, in r²SCAN+rVV10.", "r²SCAN+rVV10": 3.39, "one-shot HSE06": 4.6}, {"member": "n = 3", "note": "Its faces have over 11 μC/cm² of uncancelled charge. The bare film that its change counts from is only metastable, 0.37 J/m² over one that has left the phase, in r²SCAN+rVV10.", "r²SCAN+rVV10": 3.32, "one-shot HSE06": 4.57}], "agreement": {"margin": 0.05, "one-shot HSE06 against r²SCAN+rVV10": {"on_each_member's_sign": {"agree": 2, "disagree": 0}, "on_each_pair's_order": {"agree": 0, "disagree": 0, "too_close_to_tell": 1}, "mean_difference": 1.23, "mean_absolute_difference_as_percent_of_the_mean_size": 36.7, "mean_absolute_difference_in_changes_between_members_as_percent_of_their_mean_size": 57.1}}}, {"quantity": "the energy of the change from the bare film, against free HF at 0 K, in eV for each (HF taken up)", "methods_and_checks": ["Single points, in VASP unless another code is named, on r²SCAN+rVV10 structures that the learned potential PET-MAD searched, at 0 K with static nuclei. One-shot HSE06 is HSE06's energy and levels on r²SCAN+rVV10's orbitals, without self-consistency. It hasn't been checked against measurements. A search with twice the effort, from another seed, found a lower form, by over 0.02 J/m², in 3 of 34 films with an ending or moved ions that keep their phase. The largest gain was 0.09 J/m², or 8% of their mean surface energy. The records give the forms so found, but a film with no such start may have missed as much."], "members": [{"member": "n = 1", "note": "A film that we count as having left this phase is 0.13 J/m² lower in r²SCAN+rVV10. Its faces have over 11 μC/cm² of uncancelled charge. Any faces with which it leaves its phase are passed over, so its faces needn't be those that it has at other thicknesses. The bare film that its change counts from is only metastable, 0.37 J/m² over one that has left the phase, in r²SCAN+rVV10.", "r²SCAN+rVV10": -2.561, "r²SCAN": -2.468, "PBEsol": -2.31, "LDA": -2.591, "one-shot HSE06": -2.364}, {"member": "n = 3", "note": "Its faces have over 11 μC/cm² of uncancelled charge. The bare film that its change counts from is only metastable, 0.37 J/m² over one that has left the phase, in r²SCAN+rVV10.", "r²SCAN+rVV10": -2.069, "r²SCAN": -1.961, "PBEsol": -1.817, "LDA": -2.154, "one-shot HSE06": -1.805}], "agreement": {"margin": 0.03, "all methods": {"on_each_member's_sign": {"agree": 2, "disagree": 0}, "on_each_pair's_order": {"agree": 1, "disagree": 0}}, "r²SCAN against r²SCAN+rVV10": {"on_each_member's_sign": {"agree": 2, "disagree": 0}, "on_each_pair's_order": {"agree": 1, "disagree": 0}, "mean_difference": 0.1, "mean_absolute_difference_as_percent_of_the_mean_size": 4.3, "mean_absolute_difference_in_changes_between_members_as_percent_of_their_mean_size": 3.0}, "PBEsol against r²SCAN+rVV10": {"on_each_member's_sign": {"agree": 2, "disagree": 0}, "on_each_pair's_order": {"agree": 1, "disagree": 0}, "mean_difference": 0.251, "mean_absolute_difference_as_percent_of_the_mean_size": 10.9, "mean_absolute_difference_in_changes_between_members_as_percent_of_their_mean_size": 0.2}, "LDA against r²SCAN+rVV10": {"on_each_member's_sign": {"agree": 2, "disagree": 0}, "on_each_pair's_order": {"agree": 1, "disagree": 0}, "mean_difference": -0.0575, "mean_absolute_difference_as_percent_of_the_mean_size": 2.5, "mean_absolute_difference_in_changes_between_members_as_percent_of_their_mean_size": 11.2}, "one-shot HSE06 against r²SCAN+rVV10": {"on_each_member's_sign": {"agree": 2, "disagree": 0}, "on_each_pair's_order": {"agree": 1, "disagree": 0}, "mean_difference": 0.231, "mean_absolute_difference_as_percent_of_the_mean_size": 10.0, "mean_absolute_difference_in_changes_between_members_as_percent_of_their_mean_size": 13.6}}}, {"quantity": "the vacuum's level beside the polarisation's negative face, over that beside its positive one, in eV", "methods_and_checks": ["Single points, in VASP unless another code is named, on r²SCAN+rVV10 structures that the learned potential PET-MAD searched, at 0 K with static nuclei. One-shot HSE06 is HSE06's energy and levels on r²SCAN+rVV10's orbitals, without self-consistency. It hasn't been checked against measurements. A search with twice the effort, from another seed, found a lower form, by over 0.02 J/m², in 3 of 34 films with an ending or moved ions that keep their phase. The largest gain was 0.09 J/m², or 8% of their mean surface energy. The records give the forms so found, but a film with no such start may have missed as much. With hydrogen on the faces, the levels depend on which of several nearly tied arrangements is lowest. In 33 of our first 94 watered films with several forms, those within 0.1 eV of each other differed by over 0.5 eV in the vacuum's step, and by up to 1.9 eV, or 30% of an ionisation energy."], "members": [{"member": "n = 1", "note": "A film that we count as having left this phase is 0.13 J/m² lower in r²SCAN+rVV10. Its faces have over 11 μC/cm² of uncancelled charge. Any faces with which it leaves its phase are passed over, so its faces needn't be those that it has at other thicknesses. The bare film that its change counts from is only metastable, 0.37 J/m² over one that has left the phase, in r²SCAN+rVV10.", "r²SCAN+rVV10": 1.79, "r²SCAN": 1.8, "PBEsol": 1.64, "LDA": 1.67}, {"member": "n = 3", "note": "Its faces have over 11 μC/cm² of uncancelled charge. The bare film that its change counts from is only metastable, 0.37 J/m² over one that has left the phase, in r²SCAN+rVV10.", "r²SCAN+rVV10": 1.36, "r²SCAN": 1.36, "PBEsol": 1.17, "LDA": 1.17}], "agreement": {"margin": 0.05, "all methods": {"on_each_member's_sign": {"agree": 2, "disagree": 0}, "on_each_pair's_order": {"agree": 1, "disagree": 0}}, "r²SCAN against r²SCAN+rVV10": {"on_each_member's_sign": {"agree": 2, "disagree": 0}, "on_each_pair's_order": {"agree": 1, "disagree": 0}, "mean_difference": 0.005, "mean_absolute_difference_as_percent_of_the_mean_size": 0.3, "mean_absolute_difference_in_changes_between_members_as_percent_of_their_mean_size": 2.3}, "PBEsol against r²SCAN+rVV10": {"on_each_member's_sign": {"agree": 2, "disagree": 0}, "on_each_pair's_order": {"agree": 1, "disagree": 0}, "mean_difference": -0.17, "mean_absolute_difference_as_percent_of_the_mean_size": 10.8, "mean_absolute_difference_in_changes_between_members_as_percent_of_their_mean_size": 9.3}, "LDA against r²SCAN+rVV10": {"on_each_member's_sign": {"agree": 2, "disagree": 0}, "on_each_pair's_order": {"agree": 1, "disagree": 0}, "mean_difference": -0.155, "mean_absolute_difference_as_percent_of_the_mean_size": 9.8, "mean_absolute_difference_in_changes_between_members_as_percent_of_their_mean_size": 16.3}}}, {"quantity": "the polar shift in the film's middle, as a percentage of the crystal's", "methods_and_checks": ["Single points, in VASP unless another code is named, on r²SCAN+rVV10 structures that the learned potential PET-MAD searched, at 0 K with static nuclei. One-shot HSE06 is HSE06's energy and levels on r²SCAN+rVV10's orbitals, without self-consistency. It hasn't been checked against measurements. A search with twice the effort, from another seed, found a lower form, by over 0.02 J/m², in 3 of 34 films with an ending or moved ions that keep their phase. The largest gain was 0.09 J/m², or 8% of their mean surface energy. The records give the forms so found, but a film with no such start may have missed as much. With hydrogen on the faces, the levels depend on which of several nearly tied arrangements is lowest. In 33 of our first 94 watered films with several forms, those within 0.1 eV of each other differed by over 0.5 eV in the vacuum's step, and by up to 1.9 eV, or 30% of an ionisation energy."], "members": [{"member": "n = 1", "note": "A film that we count as having left this phase is 0.13 J/m² lower in r²SCAN+rVV10. Its faces have over 11 μC/cm² of uncancelled charge. Any faces with which it leaves its phase are passed over, so its faces needn't be those that it has at other thicknesses. The bare film that its change counts from is only metastable, 0.37 J/m² over one that has left the phase, in r²SCAN+rVV10.", "r²SCAN+rVV10": 60.0}, {"member": "n = 3", "note": "Its faces have over 11 μC/cm² of uncancelled charge. The bare film that its change counts from is only metastable, 0.37 J/m² over one that has left the phase, in r²SCAN+rVV10.", "r²SCAN+rVV10": 64.0}]}]}